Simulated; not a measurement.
{"material": "amorphous SiO₂/largely crystalline HfO₂ with an oxide layer of 50% Ge and 50% Tl", "family": "dipole layers between amorphous silica and largely crystalline hafnia", "design": {"dopant": "Tl", "codopant": "Ge", "share": 50}, "added_cations_1e14_per_cm2": {"Ge": 3.63, "Tl": 3.63}, "method": "Learned potentials made this structure. NEP89 quenched the two films, and PET-MAD relaxed them, and then, with every mass set to 25 u, melted the middle of the stack at 5000 K, held it at 3200 K for 4.5 ps, cooled it to 1400 K in 9 ps and then to 100 K, and relaxed it. r²SCAN at 500 eV (PAW, Γ point, dipole correction) then relaxed it for up to 12 steps, towards 0.12 eV/Å. Atoms tagged 0 stayed where the potentials put them, and those tagged 2 moved as one body. The undoped stacks' and crystalline oxides' values were calculated beforehand in the DFT code, with the same PAW files. A threshold shift is the vacuum step of a blank, which is the same stack with a layer of HfO₂, less this stack's.", "check_against_measurements": "This method missed its check: for six elements, differences between mean shifts were 0.32 V off, where 0.25 was allowed and predicting no change gives 0.44. That supports a large change's direction, and not its size. The other quantities are unchecked. No measured shift was compared for Ge. No measured shift was compared for Tl.", "limits": "There is no silicon channel, gate metal or fixed charge, and the layer was put at the interface by hand. The potentials have no explicit long-range electrostatics. PET-MAD's energies favour large dipoles more than r²SCAN's do, so it probably exaggerates differences between layers. The slab's free faces can set its gap. The melt's height is fixed by an assumed volume for each oxide, which the added thickness mostly repeats.", "note": "This is one small glass. Its step scatters from glass to glass by 0.6 to 1.2 V, depending on the layer, so only the mean of many is a prediction. A state's shares are as the DFT code divides it among the atoms, and another division would give other shares.", "zero_of_the_shifts": "The blank only adds HfO₂ to HfO₂, which should shift nothing, yet its vacuum step lies 0.26 ± 0.05 V from that of the stack with no layer, for an unknown cause. So the zero of these shifts is unsure by about that much, and those from the blank were mostly more negative than the measured ones.", "threshold_shift_of_all_cells_V": {"mean": -0.809, "standard_error": 0.084, "cells": 128, "mean_from_the_stack_with_no_layer": -0.544}, "r2SCAN": {"vacuum_step_hafnia_less_silica_eV": -1.669, "slab_gap_eV": 3.192, "highest_filled_state_shares": {"Si": 0.03, "O": 0.56, "Hf": 0.01, "Ge": 0.0, "Tl": 0.4}, "lowest_empty_state_shares": {"Si": 0.01, "O": 0.47, "Hf": 0.34, "Ge": 0.07, "Tl": 0.11}, "threshold_shift_V": 0.277, "largest_force_left_eV_per_angstrom": 0.096, "dopants": {"Ge": {"effective_coordination_number": 3.94, "oxygen_bond_angstrom": 1.756, "share_of_its_oxygens_on_Si": 0.44, "share_of_its_oxygens_on_Hf": 0.56}, "Tl": {"effective_coordination_number": 3.37, "oxygen_bond_angstrom": 2.595, "share_of_its_oxygens_on_Si": 0.54, "share_of_its_oxygens_on_Hf": 0.62}}, "Si_O_Si_bridges": 42, "oxygens_on_one_Si": 12, "O_O_bonds": 0}, "structure_from_the_learned_potentials": {"cell_angstrom": [10.5, 10.5, 29.0], "elements": "Si O O O O O O O O O Si Si O Si O O O O O Si O O Si Si Si O O Si O O O O O Si Si Si Si O O O Si O Si O O Si O Si O O O O O O O Si Si O O Si O Si Si O O Si O O O O O Si Hf Hf O Hf Hf O O O Hf O Hf O O O O O O O O O O O Hf Hf O O O O O O O O O O O Hf O O O Hf O Hf Hf O Hf O O Hf O Hf Hf O O Hf O O Hf O O Hf Hf O Hf O O O Hf O Hf O O Hf Ge O O Ge O O Tl Tl O O O O Tl Ge O Tl Ge O", "tags": "010010000000111110100001100110100011110101010110101010110010011000011110111212122212222222211122112221121221121212111212122211122111212111121221111111111111111111", "positions_angstrom": [[1.001, 0.464, 6.192], [0.78, 9.072, 9.896], [0.733, 9.462, 5.565], [10.414, 1.648, 5.85], [5.614, 8.627, 12.044], [9.079, 9.995, 8.529], [3.467, 5.588, 7.404], [7.79, 6.24, 5.204], [2.524, 7.428, 5.578], [0.857, 7.606, 7.516], [3.625, 1.691, 6.655], [9.263, 5.832, 5.786], [9.529, 1.252, 12.879], [5.108, 10.158, 11.787], [6.441, 3.856, 11.749], [8.92, 4.81, 12.229], [7.035, 6.47, 11.582], [1.061, 4.887, 7.753], [6.234, 3.492, 17.781], [0.24, 6.236, 8.146], [2.949, 3.075, 7.142], [9.174, 3.035, 7.883], [0.988, 7.881, 5.914], [6.98, 5.605, 15.294], [2.232, 3.552, 11.16], [4.939, 6.402, 5.255], [7.831, 2.153, 5.825], [0.202, 1.443, 11.763], [0.244, 6.508, 9.731], [4.55, 7.909, 7.336], [5.083, 2.141, 9.85], [6.599, 3.22, 7.883], [0.977, 0.293, 7.797], [2.572, 4.368, 8.016], [7.644, 4.948, 11.341], [0.076, 10.32, 9.093], [1.116, 7.642, 10.515], [7.492, 8.884, 10.338], [10.41, 6.859, 5.194], [6.302, 0.789, 11.941], [3.802, 6.824, 6.371], [7.864, 2.239, 10.03], [9.294, 2.764, 6.26], [7.893, 4.776, 9.699], [5.089, 1.95, 5.988], [6.405, 7.776, 10.903], [2.627, 3.942, 9.61], [7.906, 3.385, 8.86], [0.732, 2.965, 11.424], [3.947, 0.714, 7.889], [10.102, 9.16, 15.087], [9.305, 6.053, 7.41], [10.382, 0.89, 10.27], [6.349, 5.993, 7.365], [2.718, 7.213, 10.68], [2.872, 1.249, 12.954], [7.565, 9.588, 8.859], [6.233, 4.165, 5.429], [0.905, 7.29, 12.143], [6.339, 5.727, 5.759], [6.504, 0.295, 8.634], [4.992, 0.698, 9.11], [2.407, 6.515, 12.16], [2.498, 0.951, 5.744], [7.126, 8.416, 7.84], [6.422, 2.822, 6.296], [9.533, 4.225, 5.534], [7.755, 6.918, 14.773], [5.562, 7.244, 9.636], [3.23, 2.485, 11.894], [4.545, 10.134, 10.249], [5.906, 7.376, 8.071], [2.059, 2.764, 19.554], [8.842, 3.13, 19.698], [7.458, 9.688, 14.778], [8.846, 7.187, 23.378], [5.507, 8.492, 19.514], [1.843, 8.441, 21.793], [3.597, 9.21, 19.939], [1.846, 0.467, 21.988], [3.595, 9.853, 22.277], [5.345, 8.441, 21.795], [6.626, 8.389, 15.926], [0.098, 6.037, 23.801], [3.595, 3.23, 23.748], [8.846, 5.715, 21.991], [0.096, 8.477, 23.75], [5.344, 3.191, 21.792], [7.091, 3.229, 23.747], [7.095, 8.48, 23.753], [3.597, 0.79, 23.802], [10.292, 1.138, 16.02], [10.372, 7.365, 19.671], [1.17, 9.373, 17.674], [3.596, 4.602, 22.277], [0.096, 9.852, 22.279], [8.824, 4.865, 18.357], [3.722, 4.274, 19.892], [0.096, 3.229, 23.746], [7.094, 0.79, 23.806], [1.846, 3.192, 21.792], [7.066, 9.651, 20.191], [0.041, 4.476, 20.211], [3.596, 6.04, 23.804], [7.229, 1.865, 19.922], [8.845, 8.442, 21.795], [5.347, 0.466, 21.988], [10.494, 0.805, 17.963], [7.884, 4.31, 15.636], [5.344, 5.716, 21.988], [4.893, 8.044, 15.131], [7.095, 9.852, 22.281], [1.469, 0.634, 12.391], [1.847, 7.187, 23.375], [6.943, 5.604, 18.581], [7.496, 1.661, 15.477], [5.515, 2.73, 19.762], [8.844, 0.465, 21.992], [9.109, 9.405, 17.73], [5.346, 1.937, 23.375], [0.04, 1.983, 19.668], [8.845, 1.938, 23.377], [5.345, 7.187, 23.377], [7.094, 6.04, 23.802], [2.144, 6.839, 18.798], [8.976, 0.501, 14.684], [6.958, 4.404, 20.193], [0.096, 0.79, 23.802], [1.847, 1.939, 23.375], [7.479, 7.285, 19.383], [0.092, 9.862, 20.098], [1.677, 8.617, 19.601], [7.094, 4.603, 22.277], [1.742, 4.323, 18.184], [0.096, 4.603, 22.276], [1.788, 1.599, 17.891], [5.042, 6.527, 19.001], [5.598, 5.328, 14.464], [8.819, 8.743, 19.688], [1.848, 5.717, 21.985], [0.194, 5.712, 18.589], [3.592, 8.48, 23.747], [8.845, 3.191, 21.793], [3.444, 5.532, 18.24], [4.27, 6.443, 14.849], [2.286, 4.925, 12.02], [2.848, 1.681, 14.484], [6.406, 2.281, 11.015], [8.818, 2.283, 17.794], [3.504, 5.753, 16.257], [3.745, 0.374, 16.422], [8.908, 8.192, 12.913], [3.953, 0.034, 12.819], [10.388, 6.85, 16.891], [6.498, 6.286, 16.73], [3.81, 1.738, 19.636], [10.219, 5.317, 13.974], [10.37, 8.561, 16.672], [3.214, 6.783, 13.502], [1.403, 3.134, 15.609], [7.568, 2.876, 16.669], [5.899, 9.035, 17.681]]}, "structure_after_r2SCAN": {"cell_angstrom": [10.5, 10.5, 29.0], "elements": "Si O O O O O O O O O Si Si O Si O O O O O Si O O Si Si Si O O Si O O O O O Si Si Si Si O O O Si O Si O O Si O Si O O O O O O O Si Si O O Si O Si Si O O Si O O O O O Si Hf Hf O Hf Hf O O O Hf O Hf O O O O O O O O O O O Hf Hf O O O O O O O O O O O Hf O O O Hf O Hf Hf O Hf O O Hf O Hf Hf O O Hf O O Hf O O Hf Hf O Hf O O O Hf O Hf O O Hf Ge O O Ge O O Tl Tl O O O O Tl Ge O Tl Ge O", "tags": "010010000000111110100001100110100011110101010110101010110010011000011110111212122212222222211122112221121221121212111212122211122111212111121221111111111111111111", "positions_angstrom": [[1.001, 0.464, 6.192], [0.717, 9.166, 9.921], [0.733, 9.462, 5.565], [10.414, 1.648, 5.85], [5.622, 8.668, 12.03], [9.079, 9.995, 8.529], [3.467, 5.588, 7.404], [7.79, 6.24, 5.204], [2.524, 7.428, 5.578], [0.857, 7.606, 7.516], [3.625, 1.691, 6.655], [9.263, 5.832, 5.786], [9.534, 1.783, 12.681], [5.065, 10.189, 11.762], [6.358, 3.922, 11.684], [8.859, 4.681, 12.261], [7.137, 6.518, 11.591], [1.061, 4.887, 7.753], [6.435, 4.642, 17.652], [0.24, 6.236, 8.146], [2.949, 3.075, 7.142], [9.174, 3.035, 7.883], [0.988, 7.881, 5.914], [7.148, 6.586, 15.118], [2.396, 3.742, 11.142], [4.939, 6.402, 5.255], [7.831, 2.153, 5.825], [0.245, 1.755, 11.606], [0.224, 6.551, 9.722], [4.55, 7.909, 7.336], [5.052, 2.149, 9.813], [6.599, 3.22, 7.883], [0.977, 0.293, 7.797], [2.572, 4.368, 8.016], [7.629, 4.96, 11.333], [0.052, 10.403, 9.083], [1.101, 7.716, 10.443], [7.525, 8.914, 10.348], [10.41, 6.859, 5.194], [6.24, 0.837, 11.923], [3.802, 6.824, 6.371], [7.829, 2.251, 10.038], [9.294, 2.764, 6.26], [7.914, 4.781, 9.696], [5.089, 1.95, 5.988], [6.455, 7.8, 10.92], [2.779, 4.082, 9.601], [7.906, 3.385, 8.86], [0.855, 3.236, 11.269], [3.947, 0.714, 7.889], [10.3, 10.328, 14.937], [9.305, 6.053, 7.41], [10.402, 1.077, 10.17], [6.349, 5.993, 7.365], [2.713, 7.341, 10.53], [2.864, 1.377, 12.894], [7.565, 9.588, 8.859], [6.233, 4.165, 5.429], [0.953, 7.378, 12.073], [6.339, 5.727, 5.759], [6.504, 0.295, 8.634], [4.992, 0.696, 9.097], [2.507, 6.721, 12.055], [2.498, 0.951, 5.744], [7.126, 8.416, 7.84], [6.422, 2.822, 6.296], [9.533, 4.225, 5.534], [7.858, 7.892, 14.516], [5.61, 7.254, 9.654], [3.311, 2.616, 11.872], [4.535, 10.125, 10.219], [5.906, 7.376, 8.071], [2.284, 4.029, 19.393], [9.089, 4.393, 19.532], [7.639, 10.659, 14.607], [9.1, 8.505, 23.197], [5.77, 9.718, 19.31], [2.097, 9.759, 21.613], [3.869, 10.448, 19.719], [2.1, 1.784, 21.808], [3.849, 11.171, 22.097], [5.599, 9.759, 21.615], [6.7, 9.361, 15.646], [0.353, 7.355, 23.621], [3.849, 4.548, 23.568], [9.1, 7.032, 21.811], [0.35, 9.795, 23.57], [5.598, 4.508, 21.612], [7.346, 4.547, 23.567], [7.349, 9.797, 23.572], [3.851, 2.108, 23.621], [10.463, 2.377, 15.818], [10.639, 8.636, 19.5], [1.45, 10.611, 17.478], [3.85, 5.92, 22.096], [0.35, 11.17, 22.099], [9.081, 6.095, 18.178], [3.946, 5.536, 19.755], [0.35, 4.546, 23.566], [7.349, 2.108, 23.626], [2.1, 4.51, 21.612], [7.312, 10.902, 19.988], [0.283, 5.763, 20.048], [3.85, 7.357, 23.624], [7.474, 3.138, 19.82], [9.099, 9.759, 21.615], [5.602, 1.783, 21.807], [10.73, 2.083, 17.755], [8.076, 5.326, 15.506], [5.598, 7.034, 21.808], [4.975, 8.938, 14.845], [7.349, 11.17, 22.101], [1.428, 0.876, 12.294], [2.101, 8.504, 23.195], [7.211, 6.85, 18.414], [7.572, 2.647, 15.463], [5.755, 3.973, 19.615], [9.099, 1.783, 21.812], [9.406, 10.703, 17.577], [5.6, 3.255, 23.195], [0.287, 3.26, 19.493], [9.099, 3.255, 23.196], [5.599, 8.505, 23.197], [7.348, 7.358, 23.621], [2.398, 8.106, 18.597], [9.09, 1.529, 14.61], [7.208, 5.677, 20.016], [0.35, 2.107, 23.622], [2.101, 3.256, 23.195], [7.771, 8.546, 19.145], [0.357, 11.138, 19.92], [1.933, 9.876, 19.415], [7.348, 5.92, 22.096], [1.969, 5.574, 18.026], [0.351, 5.92, 22.096], [2.041, 2.845, 17.725], [5.305, 7.75, 18.855], [5.773, 6.18, 14.345], [9.085, 10.015, 19.512], [2.102, 7.034, 21.805], [0.449, 6.967, 18.416], [3.846, 9.798, 23.567], [9.099, 4.509, 21.613], [3.685, 6.759, 18.109], [4.432, 7.293, 14.642], [2.527, 5.112, 12.026], [2.83, 1.863, 14.4], [6.349, 2.327, 10.989], [9.03, 3.473, 17.668], [3.731, 6.761, 16.135], [3.913, 1.314, 16.498], [9.241, 9.128, 12.794], [3.859, 0.095, 12.727], [10.589, 8.088, 16.736], [6.671, 7.331, 16.528], [4.03, 2.996, 19.525], [10.178, 5.63, 13.764], [10.624, 9.792, 16.529], [3.32, 7.245, 13.312], [2.099, 4.007, 15.283], [7.717, 3.933, 16.57], [6.117, 10.102, 17.419]]}, "run_times": ["melt and quench of 2 cells with the learned potential PET-MAD, 64 runs (162 atoms): 2,270 to 5,699 s each on 4 vCPUs (AMD EPYC, Intel Xeon).", "r²SCAN relaxation, 128 runs (162 atoms): 89 to 699 s each on 16 vCPUs (AMD EPYC, Intel Xeon).", "HSE06 single point, 4 runs (162 atoms): 408 to 1,136 s each on 16 vCPUs (AMD EPYC, Intel Xeon)."]}